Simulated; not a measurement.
{"formula": "RbCuZrSe3", "space_group": "Cmcm", "property": "the gap in a hybrid whose exact exchange follows the crystal's screening at every distance", "method": {"name": "a range-separated dielectric-dependent hybrid, starting from the crystal as relaxed in r²SCAN+rVV10", "program": "dft", "run_in": "DD-RSH-CAM with spin–orbit coupling", "in_general": "DD-RSH-CAM (Chen et al., 2018, Phys. Rev. Materials 2, 073803) has full exact exchange at short range, and at long range a share 1/ε∞, by r²SCAN. Elements beyond Ni bring spin–orbit coupling, except beside some lanthanides. Zero-point motion is omitted. On 37 semiconductors without O or Cu, at measured cells, its mean error was 0.16 eV, and plain HSE06's 0.22. Many oxides' gaps are 0.5 to 1 eV too wide. The DFT code gives the permittivity, the screening and the levels. Our own scripts fit the range, and find the band edges, taking levels between the k-mesh's points from a like hybrid of shorter range.", "caveats": ["Where a band edge is made of d levels whose shell isn't full, DD-RSH-CAM's gap can be far too wide: by 1 to 3 eV in the monoxides from MnO to NiO (Liu et al., 2020, J. Phys.: Condens. Matter 32, 015502). In our tests it is 0.7 eV too wide in TiO₂, whose shell is empty, and in LiCoO₂, whose cobalt has no moment, it is 6.5 eV where HSE06 gives 4.2. In our tests DD-RSH-CAM gives Cu₂O its measured gap, but makes those of CuCl, CuBr and CuI 0.5 to 0.8 eV too wide."]}, "notes": ["Where a band edge is made of d levels whose shell isn't full, DD-RSH-CAM's gap can be far too wide: by 1 to 3 eV in the monoxides from MnO to NiO (Liu et al., 2020, J. Phys.: Condens. Matter 32, 015502). In our tests it is 0.7 eV too wide in TiO₂, whose shell is empty, and in LiCoO₂, whose cobalt has no moment, it is 6.5 eV where HSE06 gives 4.2. In our tests DD-RSH-CAM gives Cu₂O its measured gap, but makes those of CuCl, CuBr and CuI 0.5 to 0.8 eV too wide."], "caution": "Some of these results are doubtful; see the notes after them.", "values": {"band_gap_by_DD-RSH-CAM_in_eV": 1.19, "excess_of_the_least_direct_gap_over_the_band_gap_by_DD-RSH-CAM_in_eV": 0, "electronic_permittivity_by_r²SCAN": 8.7, "inverse_range_of_the_screening_in_Å⁻¹": 1.22}, "structure": {"cell": {"a": 3.891, "b": 15.067, "c": 10.187}, "sites": [["Rb", "4c", 0, 0.2543, 0.25], ["Cu", "4c", 0, 0.5346, 0.25], ["Zr", "4a", 0, 0, 0], ["Se", "4c", 0, 0.9374, 0.25], ["Se", "8f", 0, 0.3791, 0.5518]], "relaxed_in": "r²SCAN+rVV10", "starting_structure": "a calculated one from the Alexandria database"}, "notes_on_the_results": {"notes": ["The DFT code calculated the crystal as relaxed in r²SCAN+rVV10, with no atom moved, and made its orbitals self-consistent in the dielectric-dependent hybrid DD-RSH-CAM. Here its share of exact exchange falls from 100% at short range to 11.5% at long range, and the rest is PBE's. The share is half way down when two electrons are 0.39 Å apart.", "The share at long range is the inverse of the electronic permittivity, which by perturbation theory in r²SCAN is 8.70, the mean of the principal values 4.86, 10.13 and 11.11. One share is a rough description of screening that differs so much by direction.", "The inverse range, μ = 1.22 Å⁻¹, is fitted to the screening, as calculated at 1244 wavevectors in the random-phase approximation on r²SCAN's bands.", "Band gap in DD-RSH-CAM, with spin–orbit coupling: 1.19 eV, direct, at Γ. Without the coupling the band gap is 1.25 eV. The change that the coupling makes was found on a coarser k-mesh."]}, "run_times": {"this_calculation": ["r²SCAN DFPT permittivity and Born charges with their ground state (12 atoms, 144 k-points, further k-points of its own for the field's response): 97 s on 16 vCPUs (AMD EPYC).", "RPA@r²SCAN dielectric matrix at one q-point with its ground state (12 atoms, 3 k-points, 1,246 empty bands, 150 eV screening cutoff): 22 s on 16 vCPUs (AMD EPYC).", "DD-RSH-CAM single point, 2 runs (12 atoms): 34 s (20 k-points) and 89 s (81 k-points) on 16 vCPUs (AMD EPYC).", "DD-RSH-CAM's screened stand-in single point with band energies, 2 runs (12 atoms): 1.8 min (20 k-points, bands at 4 k-points) and 3.1 min (81 k-points, bands at 5 k-points) on 16 vCPUs.", "r²SCAN+SOC single point with band energies (12 atoms, 40 k-points, with a search for the band edges over many further k-points): 24 s on 16 vCPUs (AMD EPYC).", "DD-RSH-CAM+SOC single point (12 atoms, 20 k-points): 6.2 min on 16 vCPUs (AMD EPYC).", "Together these used 4.1 vCPU-hours."]}}